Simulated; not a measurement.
{"formula": "Nb6NiRu", "space_group": "I4/mmm", "property": "Mössbauer parameters", "of": {"nucleus": "99Ru"}, "method": {"name": "r²SCAN", "program": "dft", "known_error": "In our tests its isomer shifts missed 11 measured ones by 0.06 mm/s on average, of a range of 1.9."}, "notes": ["The parameters are for atoms at rest. Velocities are for the γ ray of 89.4 keV. The coupling is eQVzz, for the excited level's tabulated quadrupole moment Q of +231 mb (Stone, IAEA, INDC(NDS)-0833, 2021).", "The isomer shift is against Ru metal, from the density at the nucleus by a straight line that is fitted to the measured shifts of 11 sites. Four of those are complex ions, which we calculated in salts of our own choice. We haven't compared this nucleus's calculated couplings with measured ones."], "values": {"sites": {"Ru": {"isomer_shift_mm_per_s": 0.19, "quadrupole_coupling_mm_per_s": -0.94, "Vzz_1e21_V_per_m2": -12.2, "asymmetry": 0, "Vzz_axis": "along c"}}}, "structure": {"cell": {"a": 4.572, "c": 12.696}, "sites": [["Nb", "4e", 0, 0, 0.2494], ["Nb", "8g", 0, 0.5, 0.1213], ["Ni", "2a", 0, 0, 0], ["Ru", "2b", 0, 0, 0.5]], "relaxed_in": "r²SCAN", "starting_structure": "a calculated one from the Alexandria database"}, "ground_state": {"method": "r²SCAN", "program": "dft", "energy_above_hull_meV_per_atom": 102, "magnetic_order": "none"}, "notes_on_the_results": {"notes": ["By Löwdin's projections, Ru's d orbitals hold 7.32 electrons, and dxy + dx²−y² − (dxz + dyz)/2 − dz² is −0.04, with z along the axis of Vzz. These counts move charge from anions to cations, so they compare only between sites with like neighbours, and to about 0.03 electron. A positive imbalance makes Vzz more positive, but uneven p orbitals, which aren't counted, often outweigh it."]}, "run_times": {"this_property": ["r²SCAN single point with electric field gradients (8 atoms, 3,087 k-points): 19 s on 16 vCPUs (Intel Xeon).", "r²SCAN single point with electric field gradients (8 atoms, 1,600 k-points): 50 s on 4 vCPUs (Intel Xeon).", "r²SCAN single point (8 atoms, 800 k-points): 34 s on 4 vCPUs (Intel Xeon).", "Together these used 11 vCPU-minutes."]}}